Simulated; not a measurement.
{"formula": "Hf2ZrIrN", "space_group": "Cmcm", "property": "optical response and colour of a metal", "method": {"name": "r²SCAN", "program": "dft", "known_error": "In our tests on 21 metals, its reflectance near 633 nm missed the measured one by 4 percentage points in the median, but by 19 to 28 in copper, TiN and AuAl₂, and in an earlier test by 38 in VN."}, "notes": ["The spectrum is that of independent particles, without local fields or spin–orbit coupling. The free electrons' damping isn't calculated, but taken as 0.1 eV. The transitions between bands are smeared by 0.1 eV, and their lifetimes, which would smooth peaks and dips, are left out.", "A reflectance is a flat surface's at normal incidence, and the colour is that of its mirror reflection in daylight. They and ε are means over polarisations. The film is free-standing and has that mean ε, and the sunlight is AM1.5G. The sphere is far smaller than the wavelength, and a value for a range is a mean over photon energy.", "The lowest plasmon is taken as the first energy at which ε₁ rises through zero with an ε₂ under 2, or under 5 if that zero is sharp. The strongest peak of energy loss can lie far higher. Over 8 eV ε₁ often grazes zero, so the plasmon can be many eV wide, and another zero could have counted. Its energy hasn't been tested against measurement."], "structure": {"cell": {"a": 3.262, "b": 11.473, "c": 8.829}, "sites": [["Hf", "8f", 0, 0.3692, 0.0578], ["Zr", "4c", 0, 0.0549, 0.25], ["Ir", "4c", 0, 0.7482, 0.25], ["N", "4a", 0, 0, 0]], "relaxed_in": "r²SCAN", "starting_structure": "a calculated one, made by putting other elements into a structure from the Materials Project or the Crystallography Open Database and relaxing it with the learned potential PET-OMat"}, "values": {"unscreened_plasma_energy_of_free_electrons_eV": 3.26, "least_unscreened_plasma_energy_over_polarisations_eV": 2.52, "polarisation_of_plasmon_and_onset": "along a", "lowest_plasmon_eV": 15.58, "interband_onset_eV": null, "reflectance_percent": {"450 nm": 45, "550 nm": 50, "633 nm": 53, "650 nm": 54}, "permittivity_at_633_nm": {"ε1": -0.08, "ε2": 18}, "interband_ε2": {"0.5 eV": 50, "0.75 eV": 39, "1 eV": 30, "1.25 eV": 25, "1.5 eV": 26, "2 eV": 17, "3 eV": 11, "5 eV": 10}, "plasmonic_quality_−ε1/ε2_at_633_nm": 0.0, "colour_CIELAB": {"L*": 76, "a*": -1, "b*": 5, "C*": 5}, "sunlight_absorbed_by_an_opaque_piece_percent": 46, "daylight_through_a_10_nm_film_percent": 27, "width_of_hyperbolic_range_eV": 0.0, "absorption_of_a_small_sphere_in_water_um2_per_um3": {"400 to 700 nm": 16, "700 to 1350 nm": 4.8}, "mean_interband_ε2_from_800_to_2500_nm": 33}, "ground_state": {"method": "r²SCAN", "program": "dft", "energy_above_hull_meV_per_atom": 8, "magnetic_order": "none"}, "notes_on_the_results": {"notes": ["The free electrons' plasma energy is 3.26 eV (4.0 along a, 2.5 along b and 3.1 along c). The plasmon is given for light polarised along a, where the crystal conducts best. That polarisation's ε₁ first rises through zero at 3.36 eV, but with an ε₂ of 9.8 that is too damped to count as a plasmon. The lowest zero that is sharp, or has little loss, is the plasmon at 15.58 eV.", "For light polarised along a, the ε₂ of the transitions between bands is already over 1 at 0.3 eV, the lowest energy that is looked at, so no onset is given. A clear window, in which it stays under 1 just above the plasmon, is looked for only where the plasmon lies under 5 eV.", "At 633 nm, by axis, ε is −3.6 + 18i along a, 3.1 + 20i along b and 0.27 + 17i along c. Depending on the polarisation, it reflects 56% along a, 51% along b and 51% along c, a contrast of 6 points by the unrounded values.", "The absorption of a small sphere of it in water has no strong, clear peak between 0.5 and 5 eV, but rises to 41 μm² per μm³ by 5 eV. The sphere's plasmon needs ε₁ near −3.5 and a small ε₂.", "From 0.38 eV to 3.36 eV, ε₁ is negative for one polarisation and positive for another, and that is the widest of several such stretches. But to count as hyperbolic it has to be larger in size than ε₂ in both, and no such range is 0.05 eV wide. Within that stretch it comes nearest at 0.84 eV, where ε is −22 + 53i along a, 16 + 30i along b and 5.6 + 28i along c."]}, "run_times": {"this_property": ["r²SCAN single point with independent-particle optics (10 atoms, 432 k-points, 216-point k-mesh for the optics, 178 bands, k·p interpolation between the k-points): 2.5 min on 4 vCPUs (AMD EPYC)."]}}